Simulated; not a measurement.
{"formula": "BaCu2S2", "space_group": "Pnma", "property": "core-level binding energy in X-ray photoemission", "of": {"line": "Ba 3d5/2"}, "method": {"name": "HSE06 without the valence electrons' spin–orbit coupling, with a core electron taken out of one atom in a supercell of 60 atoms, and the valence electrons relaxed (ΔSCF)", "program": "dft", "known_error": "In our tests without moments, this calculation in HSE06 put 15 measured lines of elements past Ti too low by 0.4 to 2.8 eV, and in our runs it put the 3d lines of Ba and Cs about 5 eV below estimates that add r²SCAN's shift to the metal's measured line, so only differences between one element's crystals should be set against measurements."}, "notes": ["The hole leaves the supercell charged. The DFT code adds 0.24 eV for its periodic images, with the electrons' permittivity of 7.5 to 8.6 that it gives in r²SCAN.", "Counted from the valence band's top, an energy tells as much of that top as of the atom's charge, and a spectrum that is counted from the Fermi level would lie higher.", "The energies are the calculation's own, with no measured line to set their scale. In the supercell, the DFT code's search for a lower state of the electrons was off. Satellites, vibrations and surfaces are left out.", "The remaining notes are on the crystal's structure and ground state.", "A real form can lie above another if it is made at high pressure or temperature. DFT can also misrank two forms, as r²SCAN puts rutile above anatase, and hcp Co above bcc.", "r²SCAN puts Cu's and Ag's filled d levels too high, so such a compound's gap is typically 0.6 to 1.1 eV too narrow, and can close."], "values": {"binding_energy_from_the_valence_band_top_eV": 775.32, "counted_from": "the valence band's top"}, "structure": {"cell": {"a": 9.238, "b": 4.026, "c": 10.356}, "sites": [["Ba", "4c", 0.2394, 0.25, 0.1759], ["Cu", "4c", 0.0567, 0.25, 0.8858], ["Cu", "4c", 0.0828, 0.25, 0.4561], ["S", "4c", 0.3433, 0.25, 0.4586], ["S", "4c", 0.4814, 0.25, 0.8332]], "relaxed_in": "r²SCAN", "starting_structure": "a measured one from the Crystallography Open Database"}, "ground_state": {"method": "r²SCAN", "program": "dft", "energy_above_hull_meV_per_atom": 9, "magnetic_order": "none"}, "notes_on_the_results": {"notes": ["The same calculation in plain r²SCAN gives 778.61 eV. Part of that difference is the core's own, and alike in all of the element's crystals.", "The remaining notes are on the crystal's structure and ground state.", "The crystal lies 9 meV per atom above another structure of this formula, one from our own calculations in space group P2_1/c."]}, "run_times": {"this_property": ["HSE06 single point (20 atoms, 24 k-points): 37 s on 16 vCPUs (AMD EPYC).", "r²SCAN DFPT permittivity and Born charges with their ground state (20 atoms, 60 k-points, 200-point k-mesh for the density and further k-points of its own for the field's response): 2.5 min on 16 vCPUs (AMD EPYC).", "pydefect, image-charge correction: 2 s on 4 vCPUs (AMD EPYC).", "HSE06 ΔSCF core-level binding energy from a ground state and a spin-polarised core-hole run (60 atoms, 8 k-points): 58 min on 32 vCPUs (Intel Xeon).", "r²SCAN single point (20 atoms, 24 k-points): 12 s on 4 vCPUs (AMD EPYC).", "r²SCAN ΔSCF core-level binding energy from a ground state and a spin-polarised core-hole run (60 atoms, 8 k-points): 3.6 min on 16 vCPUs (AMD EPYC).", "Together these used 33 vCPU-hours."]}}